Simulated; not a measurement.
{"formula": "Ba4Ga2O", "space_group": "P2_1/m", "property": "plasma frequency and Fermi velocity", "method": {"name": "r²SCAN+rVV10", "program": "The DFT code and BoltzTraP2 26.3.1", "known_error": "In our tests on 28 metals, its plasma frequencies missed the measured ones by 13% in the median and were mostly too high, most of all in the magnets Fe and FeSn, at 1.7 and 2.6 times the measured."}, "notes": ["BoltzTraP2 interpolated the bands from 124 irreducible k-points. The sums over the Fermi surface are at 300 K, without spin–orbit coupling. The plasma frequency is Drude's, unscreened. All electrons are taken to have one mean free path λ, which isn't calculated. Correlations that make electrons heavier are left out.", "These are the figures of the magnetic order that is given, and can change much with that order."], "caution": "The crystal's structure or ground state is in some doubt; see the notes after the results.", "structure": {"cell": {"a": 8.016, "b": 7.377, "c": 8.799, "beta": 104.54}, "sites": [["Ba", "2e", 0.061, 0.25, 0.3717], ["Ba", "2e", 0.5949, 0.25, 0.448], ["Ba", "4f", 0.2804, 0.506, 0.0712], ["Ga", "2e", 0.0263, 0.25, 0.7621], ["Ga", "2e", 0.3332, 0.25, 0.7395], ["O", "2e", 0.3132, 0.25, 0.261]], "relaxed_in": "r²SCAN+rVV10", "starting_structure": "a calculated one from the Alexandria database"}, "values": {"plasma_frequency_eV": 1.25, "rms_fermi_velocity_1e5_m_per_s": 1.78, "resistivity_times_mean_free_path_1e-16_ohm_m2": 60.1, "lowest_plasma_frequency_eV": 1.18, "highest_plasma_frequency_eV": 1.35, "resistivity_times_mean_free_path_along_best_axis_1e-16_ohm_m2": 51.6, "resistivity_times_mean_free_path_along_worst_axis_1e-16_ohm_m2": 65.6, "spin_polarisation_of_current_percent": -7}, "ground_state": {"method": "r²SCAN+rVV10", "program": "dft", "energy_above_hull_meV_per_atom": 83, "magnetic_order": "ferrimagnetic", "kind_of_order_is_decided_in_this_method": false}, "notes_on_the_results": {"notes": ["The plasma frequency is 1.35 eV normal to the ab plane, 1.22 along b and 1.18 along a, with a root mean square of 1.25.", "The resistivity times λ is 51.6 × 10⁻¹⁶ Ω m² at 3° from the normal to the ab plane, 65.4 at 3° from a and 65.6 along b, with a harmonic mean of 60.1.", "The mean plasma frequency is 0.85 eV for the majority spin and 0.92 eV for the minority spin, which add in squares. In these sums the two spins have 0.34 and 0.34 states per eV and atom, with root-mean-square velocities of 1.71 and 1.86 × 10⁵ m/s. With one relaxation time, the current's spin polarisation is 7%, in favour of the minority spin.", "The remaining notes are on the crystal's structure and ground state.", "Each spin is spread over several atoms or lies between them. The spin density's absolute value adds up to 1.14 μB per formula unit, and the moments within atomic spheres, without their signs, to 0.09. The state that counts as parallel spins has a net moment of 0.82 μB per formula unit, though part of that state's own spin density is opposed, so that its absolute value adds up to 1.11. DFT often gives a metal weak moments that the real one lacks, so this one's may not be real.", "In its magnetic order, a distortion shifts atoms by up to 0.01 Å, which is averaged out in the structure that is given.", "Another opposed order of its spins, which wasn't relaxed, may lie as low, and would have somewhat different moments and bands.", "In a separate calculation of its elastic constants, with parallel spins, a strained cell relaxed to 0.3 meV per atom below this state, so the crystal would distort."]}, "run_times": {"this_property": ["r²SCAN+rVV10 single point with band energies, 3 runs (14 atoms, 180 k-points, spin-polarised): from 5.3 min (bands at 53 k-points) to 7.8 min (bands at 124 k-points) on 16 vCPUs (Intel Xeon), summing to 19 min.", "BoltzTraP2, band interpolation and Boltzmann transport, 2 runs (14 atoms, 13 bands): 5 s (53 irreducible k-points) and 5 s (124 irreducible k-points) on 4 vCPUs (AMD EPYC).", "Together these used 5.0 vCPU-hours."]}}